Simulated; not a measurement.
{"material": "amorphous SiO₂/largely crystalline HfO₂ with an oxide layer of 50% B and 50% Mo", "family": "dipole layers between amorphous silica and largely crystalline hafnia", "design": {"dopant": "Mo", "codopant": "B", "share": 50}, "added_cations_1e14_per_cm2": {"B": 3.63, "Mo": 3.63}, "method": "Learned potentials made this structure. NEP89 quenched the two films, and PET-MAD relaxed them, and then, with every mass set to 25 u, melted the middle of the stack at 5000 K, held it at 3200 K for 4.5 ps, cooled it to 1400 K in 9 ps and then to 100 K, and relaxed it. r²SCAN at 500 eV (PAW, Γ point, dipole correction) then relaxed it for up to 12 steps, towards 0.12 eV/Å. Atoms tagged 0 stayed where the potentials put them, and those tagged 2 moved as one body. The undoped stacks' and crystalline oxides' values were calculated beforehand in the DFT code, with the same PAW files. A threshold shift is the vacuum step of a blank, which is the same stack with a layer of HfO₂, less this stack's.", "check_against_measurements": "This method missed its check: for six elements, differences between mean shifts were 0.32 V off, where 0.25 was allowed and predicting no change gives 0.44. That supports a large change's direction, and not its size. The other quantities are unchecked. No measured shift was compared for B. No measured shift was compared for Mo.", "limits": "There is no silicon channel, gate metal or fixed charge, and the layer was put at the interface by hand. The potentials have no explicit long-range electrostatics. PET-MAD's energies favour large dipoles more than r²SCAN's do, so it probably exaggerates differences between layers. The slab's free faces can set its gap. The melt's height is fixed by an assumed volume for each oxide, which the added thickness mostly repeats.", "note": "This is one small glass. Its step scatters from glass to glass by 0.6 to 1.2 V, depending on the layer, so only the mean of many is a prediction. A state's shares are as the DFT code divides it among the atoms, and another division would give other shares.", "zero_of_the_shifts": "The blank only adds HfO₂ to HfO₂, which should shift nothing, yet its vacuum step lies 0.26 ± 0.05 V from that of the stack with no layer, for an unknown cause. So the zero of these shifts is unsure by about that much, and those from the blank were mostly more negative than the measured ones. This layer's mean shift is negative from the blank and positive from the stack with no layer, so the calculation doesn't show which way it moves a threshold.", "threshold_shift_of_all_cells_V": {"mean": -0.224, "standard_error": 0.072, "cells": 122, "mean_from_the_stack_with_no_layer": 0.048}, "r2SCAN": {"vacuum_step_hafnia_less_silica_eV": -0.881, "slab_gap_eV": 2.414, "highest_filled_state_shares": {"Si": 0.0, "O": 0.95, "Hf": 0.04, "B": 0.0, "Mo": 0.0}, "lowest_empty_state_shares": {"Si": 0.01, "O": 0.36, "Hf": 0.0, "B": 0.02, "Mo": 0.6}, "threshold_shift_V": -1.261, "largest_force_left_eV_per_angstrom": 0.068, "dopants": {"B": {"effective_coordination_number": 2.95, "oxygen_bond_angstrom": 1.375, "share_of_its_oxygens_on_Si": 0.33, "share_of_its_oxygens_on_Hf": 0.33}, "Mo": {"effective_coordination_number": 3.89, "oxygen_bond_angstrom": 1.775, "share_of_its_oxygens_on_Si": 0.18, "share_of_its_oxygens_on_Hf": 0.35}}, "Si_O_Si_bridges": 44, "oxygens_on_one_Si": 8, "O_O_bonds": 0}, "structure_from_the_learned_potentials": {"cell_angstrom": [10.5, 10.5, 30.0], "elements": "Si Si O O O Si O Si Si O O Si O O Si O O O O O O Si O O Si Si Si Si O O O Si O O O O Si O Si O O O O O Si O O O Si O O Si O Si O O Si O O O Si O Si O O O O O Si O Si O Hf O Hf O O O O O O O O O Hf Hf Hf Hf O O O O O O O Hf Hf Hf O O O O O Hf Hf O O O O Hf O Hf O O O Hf O Hf Hf O Hf O O Hf O O O O Hf Hf Hf O Hf O O O O O Hf O Hf O O O O O O O O O O O B O O O O Mo O O O B B O B Mo O Mo Mo O", "tags": "11010011101110000100101101000010011000100000001101111100010111110011101111111111112121212122211211222122222122221212212212121221212111212111122211111111111111111111111111", "positions_angstrom": [[0.98, 5.029, 11.314], [5.726, 7.528, 9.669], [6.332, 1.3, 5.351], [1.023, 5.652, 12.81], [5.314, 8.679, 8.559], [4.929, 1.329, 6.205], [5.605, 2.617, 10.571], [8.668, 4.164, 10.6], [0.634, 0.518, 12.48], [9.841, 3.925, 7.078], [7.326, 4.538, 11.472], [8.393, 1.505, 11.831], [1.359, 3.468, 11.536], [1.359, 10.039, 5.598], [8.41, 9.022, 7.545], [3.289, 8.158, 5.778], [5.456, 6.79, 6.574], [9.93, 5.173, 10.776], [3.045, 9.826, 7.791], [9.927, 9.384, 7.116], [4.494, 6.584, 10.174], [8.284, 3.799, 7.54], [3.013, 2.296, 9.844], [1.083, 0.947, 10.988], [10.483, 0.13, 6.243], [9.713, 8.858, 13.268], [7.74, 1.018, 6.126], [6.879, 6.454, 7.269], [4.402, 2.863, 6.285], [0.426, 1.409, 7.113], [9.588, 0.944, 12.739], [3.821, 6.833, 6.557], [3.861, 0.31, 5.515], [8.007, 0.801, 16.167], [0.016, 0.678, 16.68], [8.003, 7.577, 6.94], [0.567, 2.962, 7.504], [3.082, 6.84, 8.036], [1.471, 2.386, 10.336], [7.867, 2.301, 7.112], [8.279, 9.181, 9.137], [9.19, 0.723, 5.372], [6.716, 6.516, 8.888], [3.444, 5.372, 5.931], [4.472, 10.071, 8.564], [1.948, 3.514, 6.93], [7.205, 2.227, 12.652], [4.412, 0.156, 10.103], [2.856, 9.693, 6.161], [7.525, 3.802, 15.17], [9.134, 2.669, 11.004], [3.383, 5.808, 9.251], [6.48, 8.346, 10.843], [9.252, 10.202, 16.138], [8.104, 3.951, 9.132], [0.556, 2.949, 9.123], [3.469, 4.04, 6.88], [1.562, 1.136, 13.658], [7.447, 10.14, 6.907], [9.867, 7.379, 13.806], [6.298, 3.346, 11.876], [3.879, 1.778, 12.275], [0.076, 5.992, 14.093], [0.636, 9.418, 12.684], [3.98, 4.497, 8.386], [5.157, 0.792, 7.739], [2.076, 5.579, 10.218], [7.675, 0.362, 10.941], [4.273, 1.68, 10.668], [7.414, 4.981, 6.844], [7.825, 9.262, 10.709], [8.729, 8.784, 11.97], [7.608, 6.239, 20.534], [9.37, 4.935, 14.336], [7.572, 0.946, 20.523], [2.538, 5.153, 20.409], [7.514, 10.028, 19.035], [5.854, 2.483, 20.908], [6.027, 6.486, 15.073], [0.511, 4.716, 19.078], [4.061, 2.72, 19.02], [9.401, 10.362, 20.626], [2.347, 9.457, 24.64], [5.878, 7.734, 20.966], [2.345, 2.773, 23.115], [2.239, 3.683, 18.977], [5.845, 8.022, 23.12], [9.231, 8.807, 19.184], [4.096, 6.619, 22.634], [5.761, 10.465, 20.749], [9.347, 9.453, 24.645], [7.595, 9.141, 22.828], [2.345, 1.397, 24.587], [9.288, 7.664, 20.993], [2.34, 10.403, 20.709], [4.098, 0.108, 24.212], [2.41, 8.861, 19.25], [6.012, 3.595, 19.11], [2.346, 6.648, 24.59], [0.596, 9.14, 22.824], [0.598, 6.62, 22.633], [0.909, 6.064, 15.49], [0.595, 3.891, 22.822], [5.846, 2.774, 23.115], [7.597, 0.106, 24.213], [2.343, 4.206, 24.641], [7.594, 6.621, 22.634], [5.689, 5.161, 20.457], [4.094, 1.37, 22.631], [7.596, 5.357, 24.213], [0.598, 1.369, 22.629], [9.346, 2.773, 23.114], [7.651, 2.296, 19.059], [5.847, 4.202, 24.644], [2.835, 5.344, 17.712], [4.095, 5.357, 24.215], [7.597, 1.369, 22.63], [5.796, 8.937, 19.226], [0.596, 5.356, 24.212], [9.346, 6.644, 24.587], [0.615, 0.98, 20.619], [4.096, 3.891, 22.826], [2.346, 7.702, 20.999], [9.346, 8.023, 23.119], [2.2, 2.489, 20.834], [4.099, 9.143, 22.823], [9.346, 1.393, 24.583], [9.335, 5.148, 20.816], [2.347, 8.024, 23.117], [4.077, 1.126, 20.431], [0.597, 0.108, 24.211], [7.69, 4.796, 19.012], [4.109, 6.384, 20.604], [5.697, 1.589, 14.751], [5.845, 9.451, 24.649], [0.665, 10.155, 18.742], [9.346, 4.204, 24.642], [0.623, 1.941, 18.727], [9.288, 3.664, 19.248], [9.474, 2.434, 20.933], [0.577, 6.238, 20.525], [5.847, 1.391, 24.582], [7.596, 3.891, 22.825], [5.843, 6.642, 24.59], [4.069, 7.622, 19.078], [1.58, 3.265, 16.792], [8.258, 5.836, 16.283], [5.084, 3.777, 12.865], [5.937, 2.647, 17.172], [2.268, 8.231, 17.18], [3.31, 3.081, 14.227], [3.573, 6.676, 15.33], [4.116, 2.846, 13.117], [5.983, 8.216, 17.205], [7.64, 7.475, 18.991], [4.079, 10.161, 18.92], [9.175, 8.992, 17.146], [2.392, 6.594, 16.508], [2.756, 0.984, 16.119], [5.615, 5.33, 17.584], [9.319, 9.714, 14.598], [0.458, 0.764, 17.963], [8.423, 4.884, 15.317], [0.557, 7.648, 19.134], [0.188, 3.258, 16.414], [6.87, 2.199, 15.787], [0.205, 2.797, 15.094], [6.503, 6.569, 16.679], [2.022, 2.136, 15.14], [9.622, 3.513, 17.148]]}, "structure_after_r2SCAN": {"cell_angstrom": [10.5, 10.5, 30.0], "elements": "Si Si O O O Si O Si Si O O Si O O Si O O O O O O Si O O Si Si Si Si O O O Si O O O O Si O Si O O O O O Si O O O Si O O Si O Si O O Si O O O Si O Si O O O O O Si O Si O Hf O Hf O O O O O O O O O Hf Hf Hf Hf O O O O O O O Hf Hf Hf O O O O O Hf Hf O O O O Hf O Hf O O O Hf O Hf Hf O Hf O O Hf O O O O Hf Hf Hf O Hf O O O O O Hf O Hf O O O O O O O O O O O B O O O O Mo O O O B B O B Mo O Mo Mo O", "tags": "11010011101110000100101101000010011000100000001101111100010111110011101111111111112121212122211211222122222122221212212212121221212111212111122211111111111111111111111111", "positions_angstrom": [[1.012, 4.883, 11.301], [5.697, 7.51, 9.66], [6.332, 1.3, 5.351], [1.091, 5.443, 12.812], [5.314, 8.679, 8.559], [4.929, 1.329, 6.205], [5.615, 2.573, 10.572], [8.675, 4.068, 10.609], [0.651, 0.306, 12.352], [9.841, 3.925, 7.078], [7.35, 4.442, 11.501], [8.422, 1.393, 11.818], [1.384, 3.321, 11.51], [1.359, 10.039, 5.598], [8.41, 9.022, 7.545], [3.289, 8.158, 5.778], [5.456, 6.79, 6.574], [9.955, 5.049, 10.8], [3.045, 9.826, 7.791], [9.927, 9.384, 7.116], [4.471, 6.569, 10.165], [8.284, 3.799, 7.54], [3.022, 2.225, 9.782], [1.078, 0.81, 10.867], [10.483, 0.13, 6.243], [9.748, 8.565, 13.108], [7.74, 1.018, 6.126], [6.879, 6.454, 7.269], [4.402, 2.863, 6.285], [0.426, 1.409, 7.113], [9.642, 0.805, 12.67], [3.821, 6.833, 6.557], [3.861, 0.31, 5.515], [7.928, 0.35, 16.003], [-0.046, 0.185, 16.511], [8.003, 7.577, 6.94], [0.567, 2.962, 7.504], [3.082, 6.84, 8.036], [1.478, 2.278, 10.284], [7.867, 2.301, 7.112], [8.279, 9.181, 9.137], [9.19, 0.723, 5.372], [6.716, 6.516, 8.888], [3.444, 5.372, 5.931], [4.472, 10.071, 8.564], [1.948, 3.514, 6.93], [7.246, 2.124, 12.64], [4.424, 0.115, 10.101], [2.856, 9.693, 6.161], [7.53, 3.383, 15.037], [9.115, 2.543, 10.934], [3.369, 5.791, 9.246], [6.442, 8.297, 10.847], [9.177, 9.762, 15.966], [8.104, 3.951, 9.132], [0.556, 2.949, 9.123], [3.469, 4.04, 6.88], [1.655, 0.845, 13.498], [7.447, 10.14, 6.907], [9.887, 7.097, 13.684], [6.322, 3.252, 11.902], [3.867, 1.708, 12.228], [0.023, 5.681, 14.019], [0.633, 9.198, 12.511], [3.98, 4.497, 8.386], [5.157, 0.792, 7.739], [2.078, 5.49, 10.204], [7.657, 0.232, 11.01], [4.279, 1.642, 10.643], [7.414, 4.981, 6.844], [7.81, 9.16, 10.694], [8.772, 8.531, 11.819], [7.527, 5.603, 20.323], [9.305, 4.612, 14.126], [7.514, 0.3, 20.331], [2.465, 4.505, 20.287], [7.439, 9.382, 18.869], [5.787, 1.826, 20.719], [5.991, 5.994, 14.941], [0.441, 4.089, 18.933], [3.991, 2.109, 18.849], [9.357, 9.693, 20.391], [2.268, 8.758, 24.45], [5.824, 7.074, 20.769], [2.266, 2.074, 22.925], [2.169, 3.072, 18.858], [5.766, 7.323, 22.93], [9.154, 8.165, 18.939], [4.017, 5.92, 22.444], [5.686, 9.83, 20.573], [9.268, 8.755, 24.455], [7.516, 8.442, 22.638], [2.266, 0.698, 24.397], [9.209, 7.008, 20.771], [2.264, 9.746, 20.548], [4.019, -0.591, 24.022], [2.335, 8.242, 19.077], [5.942, 2.961, 18.942], [2.267, 5.949, 24.4], [0.517, 8.442, 22.634], [0.52, 5.921, 22.443], [0.762, 5.638, 15.465], [0.516, 3.192, 22.632], [5.767, 2.075, 22.925], [7.518, -0.592, 24.023], [2.264, 3.507, 24.451], [7.515, 5.922, 22.444], [5.602, 4.516, 20.266], [4.016, 0.671, 22.441], [7.517, 4.658, 24.023], [0.519, 0.67, 22.439], [9.267, 2.074, 22.924], [7.574, 1.654, 18.868], [5.768, 3.503, 24.454], [2.767, 4.79, 17.641], [4.016, 4.658, 24.026], [7.518, 0.67, 22.44], [5.692, 8.34, 19.06], [0.518, 4.658, 24.022], [9.267, 5.945, 24.398], [0.549, 0.32, 20.436], [4.017, 3.192, 22.637], [2.249, 7.043, 20.806], [9.267, 7.324, 22.929], [2.141, 1.828, 20.67], [4.02, 8.445, 22.633], [9.267, 0.694, 24.393], [9.248, 4.5, 20.637], [2.268, 7.325, 22.928], [4.003, 0.496, 20.251], [0.518, -0.591, 24.021], [7.611, 4.152, 18.833], [4.032, 5.743, 20.415], [5.682, 1.202, 14.51], [5.766, 8.752, 24.459], [0.649, 9.563, 18.507], [9.268, 3.505, 24.452], [0.561, 1.35, 18.576], [9.213, 3.034, 19.087], [9.386, 1.756, 20.75], [0.487, 5.618, 20.334], [5.768, 0.692, 24.392], [7.518, 3.192, 22.635], [5.764, 5.944, 24.4], [3.997, 7.027, 18.924], [1.496, 2.773, 16.69], [8.244, 5.404, 16.141], [5.116, 3.643, 12.913], [5.865, 2.17, 16.959], [2.303, 7.679, 16.999], [3.329, 2.861, 14.242], [3.476, 5.96, 15.177], [4.13, 2.718, 13.122], [5.89, 7.718, 17.045], [7.592, 6.815, 18.734], [3.995, 9.57, 18.743], [9.076, 8.504, 16.913], [2.341, 6.011, 16.4], [2.753, 0.587, 15.96], [5.567, 4.841, 17.432], [9.287, 9.421, 14.398], [0.423, 0.198, 17.782], [8.388, 4.49, 15.144], [0.495, 7.023, 18.908], [0.114, 2.754, 16.26], [6.839, 1.77, 15.587], [0.201, 2.385, 14.924], [6.463, 6.078, 16.551], [2.05, 1.792, 15.03], [9.531, 2.938, 16.985]]}, "run_times": ["melt and quench of 2 cells with the learned potential PET-MAD, 64 runs (170 atoms): 2,168 to 5,358 s each on 4 vCPUs (AMD EPYC, Intel Xeon).", "r²SCAN relaxation, 128 runs (170 atoms): 112 to 1,341 s each on 16 vCPUs (AMD EPYC, Intel Xeon).", "HSE06 single point, 4 runs (170 atoms): 652 to 922 s each on 16 vCPUs (AMD EPYC, Intel Xeon)."]}